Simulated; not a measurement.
{"formula": "CdAl4Sb4S", "space_group": "R3m", "property": "surface energy and band edges", "of": {"face": "(1 1 -2 0)", "termination": "CdAl4Sb4S, with CdAl4Sb4S at 2.16 Å beneath it as cut"}, "method": {"name": "r²SCAN+rVV10 on a slab, with HSE06 for the band edges that are marked so", "program": "dft", "known_error": "In our tests on ten faces, ionisation energies were on average 0.4 eV off in HSE06 and 0.8 in r²SCAN, and up to 1.1 and 1.7 too low (MgO), and seven faces' affinities 0.3 and 0.4 eV off on average, and up to 0.9 and 1.2; the surface energy is untested."}, "notes": ["The cut breaks 6.1 Al–Sb (2.65 Å) and 1.5 Cd–S (2.65 Å) bonds per nm², for the two new faces together.", "The slab is bare and stoichiometric. A learned potential (PET-OMat) chose its cut and starting positions, from which r²SCAN+rVV10 relaxed it, with its middle held. A reconstruction may have been missed.", "The remaining notes are on the crystal's structure and ground state.", "Without spin–orbit coupling, a narrow gap in r²SCAN+rVV10 of a compound of Sb, Te, Hg or Tl can be too wide as well as too narrow.", "With spin–orbit coupling a gap in r²SCAN+rVV10 is usually too narrow, so it needn't be nearer the real one than the gap without."], "structure": {"cell": {"a": 4.325, "c": 52.529}, "sites": [["Cd", "3a", 0, 0, 0], ["Al", "3a", 0, 0, 0.1961], ["Al", "3a", 0, 0, 0.3936], ["Al", "3a", 0, 0, 0.5973], ["Al", "3a", 0, 0, 0.7948], ["Sb", "3a", 0, 0, 0.1452], ["Sb", "3a", 0, 0, 0.5465], ["Sb", "3a", 0, 0, 0.744], ["Sb", "3a", 0, 0, 0.9475], ["S", "3a", 0, 0, 0.3504]], "relaxed_in": "r²SCAN+rVV10", "starting_structure": "a calculated one, made by putting other elements into a structure from the Materials Project or the Crystallography Open Database and relaxing it with the learned potential PET-OMat", "slab": {"atoms": 80, "thickness_A": 17.3, "surface_cell": {"a": 7.49, "b": 17.69, "gamma": 81.9}}}, "values": {"surface_energy_J_per_m2": 0.69, "ionisation_energy_eV": 5.06, "electron_affinity_eV": 4.06, "ionisation_energy_hse06_eV": 5.2, "electron_affinity_hse06_eV": 3.85, "gap_at_face_eV": 0.99, "tensile_surface_stress_averaged_over_directions_N_per_m": 0.4, "outer_atoms_move_out_from_slab_middle_A": {"Cd": -0.69, "Al": -0.5, "Sb": 0.32, "S": -0.23}}, "ground_state": {"method": "r²SCAN+rVV10", "program": "dft", "energy_above_hull_meV_per_atom": 16, "magnetic_order": "none"}, "notes_on_the_results": {"notes": ["The values leave out spin–orbit coupling, which takes the crystal's gap from 0.99 to 0.79 eV, and can move both band edges."]}, "run_times": {"this_property": ["The learned potential PET-OMat, first guess at the structure, which DFT may not use (10 atoms): 13 s on 4 vCPUs (AMD EPYC).", "The learned potential PET-OMat, screening and relaxations of candidate slabs, 5 runs (at most 128 atoms): from 34 s (1 face) to 5.0 min (14 faces) on 16 vCPUs (AMD EPYC), summing to 10 min.", "r²SCAN+rVV10 relaxation in a fixed cell, 5 runs (cell with vacuum): from 48 s (50 atoms, 6 k-points, 5 steps) to 5.6 min (100 atoms, 6 k-points, 7 steps) on 16 vCPUs (AMD EPYC), summing to 14 min.", "r²SCAN+rVV10 relaxation in a fixed cell (80 atoms, 6 k-points, cell with vacuum, 5 steps): 6 s on one H100 GPU.", "r²SCAN+rVV10 relaxation in a fixed cell (160 atoms, 9 k-points, cell with vacuum, 6 steps): 7.0 min on 32 vCPUs (AMD EPYC).", "r²SCAN+rVV10 single point, 29 runs: from 19 s (20 atoms, 72 k-points) to 14 min (160 atoms, 7 k-points, cell with vacuum) on 16 vCPUs, summing to 84 min.", "r²SCAN+rVV10 single point, 5 runs: from 22 s (10 atoms, 112 k-points) to 77 s (20 atoms, 56 k-points) on 4 vCPUs, summing to 3.7 min.", "r²SCAN+rVV10 single point, 2 runs: 4 s (20 atoms, 112 k-points) and 4 s (40 atoms, 28 k-points, cell with vacuum) on one H100 GPU.", "r²SCAN+rVV10 single point with band energies (80 atoms, 8 k-points, bands at 17 k-points, cell with vacuum): 8 s on one H100 GPU.", "r²SCAN+rVV10 single point with band energies, 2 runs (10 atoms, bands at 1 k-point): 5 s (100 k-points) and 11 s (64 k-points) on 4 vCPUs (AMD EPYC).", "r²SCAN+rVV10 single point with band energies, 2 runs (bands at 15 k-points, cell with vacuum): 4.1 min (80 atoms, 7 k-points) and 19 min (160 atoms, 13 k-points) on 16 vCPUs (AMD EPYC).", "HSE06 single point (10 atoms, 64 k-points): 20 s on 16 vCPUs (AMD EPYC).", "HSE06 single point, 2 runs (50 atoms, cell with vacuum): 15 min (3 k-points) and 37 min (4 k-points) on 16 vCPUs (AMD EPYC).", "HSE06 single point, out of memory (100 atoms, 5 k-points, cell with vacuum): 23 s on 16 vCPUs (AMD EPYC).", "Together these used 53 vCPU-hours and 23 s of an H100.", "These runs were for 8 cuts of its faces together."]}}